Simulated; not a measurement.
{"formula": "TlRuH2F8", "space_group": "C2/m", "property": "relaxed structure and formation energy", "method": {"name": "r²SCAN+rVV10", "program": "our DFT code", "known_error": "On layered crystals in our tests, it missed measured formation enthalpies by 0.08 eV per atom and volumes by 1.9% on average; but in 131 F-rich crystals, r²SCAN+rVV10, mostly without a U, made every volume smaller than the measured one, by 6% on average. Its competing phases and elements may have used any of our builds. Put on one zero, their energies agreed within 0.13 meV per atom in nine of ten, but about one magnetic run in fifty ended in another state."}, "notes": ["The values with spin–orbit coupling rest on a further run, with no atom moved and the spins started along c. All the others leave it out. In our tests on six compounds, our DFT code and VASP differed by 0.01 eV per atom on average in the coupling's effect on the formation energy.", "The hull is built from a list of measured and predicted phases of these elements, in the same method. Most of those were relaxed by a learned potential and then loosely by DFT, which in a few left the potential's cell as it was.", "In our tests the cohesive energies of 22 transition metals missed by 0.4 eV per atom on average, and a compound carries its elements' errors in proportion.", "Without spin–orbit coupling, which lowers free atoms of Tl, Pb, Bi and Po, the cohesive energy is too high.", "A label such as F1 counts that element's sites, in the structure's order.", "The formation energy is relative to hcp Tl, hcp Ru, H₂ molecules and F₂ molecules.", "Our list of phases has no other structure of this formula, so none was compared.", "Its gap is called direct or indirect in the zone of the magnetic cell, which is twice as large as the crystal's primitive cell and folds its bands.", "Without a U, the gap in r²SCAN+rVV10 of a compound with moments on an open d shell can be several times too narrow.", "The magnetic orders were compared without spin–orbit coupling, which is strong on Ru, and can change which is lowest.", "r²SCAN+rVV10 can choose the wrong magnetic order, or give one to a crystal that really has none."], "values": {"formation_energy_eV_per_atom": -1.916, "energy_above_hull_meV_per_atom": 41, "cohesive_energy_eV_per_atom": 3.65, "band_gap_eV": 1.74, "gap_is_direct": true, "least_direct_gap_eV": 1.74, "density_g_per_cm3": 4.54, "volume_Å3_per_atom": 14.02, "magnetic_order": "antiferromagnetic", "kind_of_order_is_decided_in_this_method": true, "net_moment_μB_per_formula_unit": 0.0, "formation_energy_with_spin_orbit_eV_per_atom": -1.899, "band_gap_with_spin_orbit_eV": 1.72, "dimensions_of_bonding": 3, "is_polar": false, "nearest_neighbours_Å": {"H–F": 0.95, "Ru–F": 1.87, "Tl–F": 2.81}, "neighbours": {"Tl": "10 F (4 at 2.81, 2 at 3.03 and 4 at 3.09 Å)", "Ru": "6 F at 1.87 Å [RuF₆ octahedron]", "H": "1 F at 0.95 Å, facing 1 F at 1.68 Å (F–H···F 161°)", "F1": "1 H at 1.68 Å (bonded to another atom) and 1 Ru at 1.87 Å", "F2": "1 H at 0.95 Å and 3 Tl (1 at 3.03 and 2 at 3.09 Å)", "F3": "1 Ru at 1.87 Å and 1 Tl at 2.81 Å (Ru–F–Tl 109°)"}, "shortest_distances_of_other_pairs_Å": {"Tl–Ru": 3.84}, "lowest_mixture_of_other_formulas": [{"formula": "TlRuF6", "space_group": "R-3", "share_of_atoms": 0.667, "formation_energy_eV_per_atom": -2.098, "structure_is_from": "our own calculations"}, {"formula": "HF", "space_group": "Cmc2_1", "share_of_atoms": 0.333, "formation_energy_eV_per_atom": -1.678, "structure_is_from": "our own calculations"}], "energy_above_that_mixture_meV_per_atom": 41}, "structure": {"cell": {"a": 8.357, "b": 5.37, "c": 7.677, "beta": 102.4}, "sites": [["Tl", "2a", 0, 0, 0], ["Ru", "2c", 0, 0, 0.5], ["H", "4i", 0.3152, 0, 0.7623], ["F", "4i", 0.2293, 0, 0.5431], ["F", "4i", 0.3257, 0, 0.8879], ["F", "8j", 0.0115, 0.2406, 0.6775]], "relaxed_in": "r²SCAN+rVV10", "before_relaxation": {"source": "a calculated one from the Alexandria database", "space_group": "P-1", "cell": {"a": 4.994, "b": 5.065, "c": 7.925, "alpha": 99.33, "beta": 90.36, "gamma": 111.03}, "sites": [["Tl", "1a", 0, 0, 0], ["Ru", "1b", 0, 0, 0.5], ["H", "2i", 0.4501, 0.6824, 0.2069], ["F", "2i", 0.2227, 0.7686, 0.4903], ["F", "2i", 0.2289, 0.203, 0.3384], ["F", "2i", 0.2495, 0.2595, 0.6909], ["F", "2i", 0.3215, 0.6541, 0.108]]}}, "notes_on_the_results": {"notes": ["DFT reaches this structure both by itself and after a learned potential has taken the relaxation's first steps. No distortion of lower symmetry was looked for, except any that an order of spins or orbitals brings, so the crystal may be unstable against one.", "The crystal's relaxation began in space group P-1 with 12 atoms in the primitive cell, and ended within 0.03 Å of the higher symmetry of space group C2/m.", "Through its 10 F, Tl shares edges with 6 Tl and 2 Ru. Through its 6 F, Ru shares edges with 2 Tl.", "The crystal's strongest bonds, judged by their lengths, formed layers before its relaxation, and now form a three-dimensional network. A bond that joins them, Tl–F, has shortened from 3.40 to 3.09 Å."]}, "run_times": {"relaxation_and_ground_state": ["The learned potential PET-MAD, first guess at the structure, which DFT may not use (12 atoms): 11 s on 4 vCPUs (Intel Xeon).", "Our DFT code, r²SCAN+rVV10 single point, 19 runs (spin-polarised): from 7 s (12 atoms, 72 k-points, light settings) to 28 s (24 atoms, 90 k-points, light settings) on 16 vCPUs, summing to 3.7 min.", "Our DFT code, r²SCAN+rVV10 single point (12 atoms, 60 k-points, light settings): 10 s on 4 vCPUs (Intel Xeon).", "Our DFT code, r²SCAN+rVV10 relaxation, 9 runs (spin-polarised): from 6 s (12 atoms, 48 k-points, 2 steps) to 40 s (24 atoms, 128 k-points, 2 steps) on 16 vCPUs, summing to 3.4 min.", "Our DFT code, r²SCAN+rVV10 single point with band energies, 3 runs (24 atoms, spin-polarised): from 15 s (24 k-points, bands at 13 k-points) to 56 s (128 k-points, bands at 82 k-points) on 16 vCPUs (Intel Xeon), summing to 2.0 min.", "Our DFT code, r²SCAN+rVV10+SOC single point with band energies (24 atoms, 24 k-points, bands at 13 k-points): 52 s on 16 vCPUs (Intel Xeon).", "Together these used 2.7 vCPU-hours."]}}